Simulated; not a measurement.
{"formula": "ScIrTe", "space_group": "F-43m", "property": "band gap", "method": {"name": "HSE06, without phonons or spin–orbit coupling, but for the values that name the coupling", "program": "dft", "known_error": "In our tests on nine compounds of Pd, Pt or Ir without moments, none an oxide, fluoride or chloride, HSE06 missed the measured gap by 0.3 eV on average, either way."}, "notes": ["In our tests on eight semiconductors of Ru or Ir, HSE06's gaps were 0.3 eV wider than measured on average, and r²SCAN's were the nearer in six.", "The change that spin–orbit coupling makes to the gap is from HSE06 made self-consistent with it."], "caution": "Some of these results are doubtful; see the notes after them.", "structure": {"cell": {"a": 6.302}, "sites": [["Sc", "4a", 0, 0, 0], ["Ir", "4c", 0.25, 0.25, 0.25], ["Te", "4b", 0.5, 0.5, 0.5]], "relaxed_in": "r²SCAN", "starting_structure": "a calculated one from the Open Quantum Materials Database"}, "values": {"band_gap_eV": 0.12, "gap_type": "direct", "valence_top_at": "Γ", "conduction_bottom_at": "Γ", "least_direct_gap_eV": 0.12, "band_gap_with_spin_orbit_eV": 0.0}, "ground_state": {"method": "r²SCAN", "program": "dft", "energy_above_hull_meV_per_atom": 76, "band_gap_eV": 0.0, "band_gap_with_spin_orbit_eV": 0.0, "magnetic_order": "none"}, "notes_on_the_results": {"notes": ["With the coupling, any gap is under 0.05 eV.", "The remaining notes are on the crystal's structure and ground state.", "The ground state's bands, in r²SCAN, touch or overlap only slightly, and that functional can close a real gap."]}, "run_times": {"this_property": ["HSE06 single point with band energies, 4 runs (3 atoms, 6×6×6 k-mesh): from 8 s (bands at 1 k-point) to 11 s (bands at 2 k-points) on 16 vCPUs (AMD EPYC), summing to 38 s.", "HSE06 single point (3 atoms, 6×6×6 k-mesh): 7 s on 16 vCPUs (AMD EPYC).", "HSE06+SOC single point (3 atoms, 6×6×6 k-mesh): 32 s on 16 vCPUs (AMD EPYC).", "Together these used 21 vCPU-minutes."]}}